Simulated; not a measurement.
{"property": "capture of carriers at a defect's level", "host": "SiGe, ordered as zinc blende (the real alloy is random)", "formula": "SiGe", "space_group": "F-43m", "defect": "Se on a site of Si", "symbol": "Se_Si", "level": "(+2/+1)", "series": ["Capture at the levels of Se_Si in SiGe, ordered as zinc blende (the real alloy is random)", "Capture at the (+2/+1) level of Se_Si in SiGe, ordered as zinc blende (the real alloy is random), alone and with a neighbouring defect", "Capture at the (+2/+1) level of defects on a site of Si in SiGe, ordered as zinc blende (the real alloy is random)", "Capture at the (+2/+1) level of Se on a group-IV site, in several hosts"], "method": "Every value is calculated by DFT, and not measured, in our plane-wave PAW DFT code. Each is under its method's name: the screened hybrid HSE06; DD-r²SCAN, which is r²SCAN with a share of 1/ε∞ = 0.081 of unscreened exact exchange; the middle-range hybrid HISS; or plain r²SCAN, whose gap is too narrow. The cell has 216 sites, on r²SCAN's lattice, with a shifted 2×2×2 k-mesh and smooth cutoffs centred on 360 eV (HSE06 and HISS) and 450 eV (DD-r²SCAN and r²SCAN). The defect's runs and the band edges take large frozen cores for Ge. Each charge's start came from a search of many sites, shapes and spins in r²SCAN and HSE06. HSE06 relaxed those starts. To find two states that a downhill path joins, one charge's structure is then given the other charge and relaxed. Each method relaxed both states at those spins, and followed each along the line through the minima, with closed shells kept unpolarised. Lower electronic states were searched for at both minima's structures, and not at the other points. The points take a looser SCF tolerance than the default, which moved a test's energy by under 0.2 meV. Where the carrier leaves its orbital on the defect, the difference of the two curves is extended as a straight line. Levels have Kumagai and Oba's correction (Phys. Rev. B 89, 195205), and count from that method's own band edges. Cross-sections follow Alkauskas, Yan and Van de Walle (Phys. Rev. B 90, 075202), on each method's anharmonic curves. All take HSE06's electron–phonon coupling with the bands within 26 meV of the edge, uncorrected for the cell's charge, and a point charge's Sommerfeld factor at HSE06's harmonic mean mass. That analysis is by our own code. There is no spin–orbit coupling, dispersion term, vibrational entropy or narrowing of the gap by vibrations.", "lab_check": {"result": "This kind missed most of the marks that were set before it was compared with measurements. Only its levels passed. The figures are HSE06's, mostly for Si, Ge and GaN, and no gate oxide or silicon nitride was checked.", "levels": "Passed in HSE06 and DD-r²SCAN, and missed in the other two. 55 of 57 were found, and missed by 0.13 eV on average (10% of the gap), and by up to 0.67. DD-r²SCAN's missed by 0.13, HISS's by 0.18 and r²SCAN's by 0.28. Differences within a host missed by 0.14 eV, which is 90% of their mean size, though those over 0.2 eV had the right sign in 93% of pairs. The only three in oxides (Ga₂O₃ and ZnO) were all about 0.4 eV too shallow (34 to 71% of their depth). HSE06's gaps of GaN and AlN are 8% too narrow, and the other hybrids' 5 to 16% too wide. Oxides' gaps may be further off.", "relaxation_energies": "Missed. 20 were too large by 0.17 eV on average (53% of the measured mean), as an offset and not a factor, and the other hybrids' were larger still. In GaN about 0.07 eV of that comes from how the measured ones are defined. Changes within a host were good to 28%, and those over 0.1 eV had the right sign in 96% of pairs. Ten phonon energies were 37% too low, largely as they leave out the ions beyond the cell.", "light": "Missed. All 16 energies were too low, by 0.45 eV on average (17%; DD-r²SCAN's missed by 12% and HISS's by 11%) and by up to 1.3 in ZnO, though changes over 0.2 eV within a host all had the right sign. Ten widths in GaN were within 11% on average, but their order was unreliable.", "cross_sections": "Missed badly. 30 of 44 got a value. The 16 that release under three times their relaxation energy were off by a median factor of 10, and by up to 10⁵. The other 14 were off by a median factor of about 6,000, and by up to 10¹⁰ or more, nearly all too low, as were all 7 at attractive centres.", "barriers": "Missed. The cross-sections' own had a value for only 11, which missed by 0.02 eV on average, or as much as their size. Of the 16 classical barriers on the curves, 8 were under 0.1 eV, and the rest were 0.12 to 2.3 eV. So a high barrier or a small cross-section here doesn't show that the real capture is slow."}, "known_error": "A random sample, of 69 levels of 25 defects, was repeated in HSE06 in a cell about twice as large, at one k-point. In gaps over 2 eV the levels moved by 0.3% of the gap on average, the relaxation energies by 1.5% of their mean and the barriers by 5% of theirs. In narrower gaps those were 1.3%, 7% and 27%, the last mostly in a few cases. Cross-sections typically moved under twofold, but at worst by over 10⁵ (in Ge). By the later, fuller set of those repeats, about one in nine distances between the minima, and one in seven Huang–Rhys factors, moved by 10% or more. Searching 26 crossings in all coordinates changed their barriers by about 20% of their mean, and lowered 5 by over 0.1 eV. In a small cell, VASP's HSE06 repeated 172 sums of the two relaxation energies to 0.3% of their mean in the wider gaps, and to 0.5% in the narrower. In one more it ended in another electronic state, and was 55% higher. A barrier that rests on an extended curve is rough. Searching 47 defects again, with three times the random moves, found a state that was over 0.1 eV lower at 5 of their 154 stable charges (3%), all in oxides.", "definitions": "Q is the mass-weighted distance along the straight line from the higher charge's minimum (x = 0) to the lower's (x = 1). A charge's relaxation energy is its energy at the other's structure above its own minimum. Its phonon energy is from the cell's curvature along Q about that minimum, and its Huang–Rhys factor counts the phonons in its relaxation. A barrier on the curves is the least classical energy at which the two states meet, with the carrier at its band's edge. Tunnelling or a crossing off the line can make a real activation energy far lower, and a repulsive centre's field adds to it. Marcus's is (released − λ)²/4λ, for the mean relaxation energy λ, where the two are within twofold. A capture is inverted if it releases more than the final charge's relaxation energy. Light's energies are vertical ones, between the level and that band's edge. They're given where they lie in the gap and both charges keep the carrier on the defect, and don't show that it glows. A width is at half height, for a Gaussian. It takes one vibration along the line for all those in the cell, and so is narrower than they would give wherever soft and stiff ones both take part. A cross-section is for direct capture by many phonons alone, into one final structure, and is the coefficient over √(3kT/m), with the density-of-states mass. It leaves out capture through excited or hydrogen-like states, other vibrations, Auger capture and light, so a real one can be far larger. The carrier is taken to be in its band, though many oxides trap holes by themselves. A host's atom between the sites, with an empty site beside it, has sometimes just swung aside by about 1 Å, with its bonds whole. A small v is a vacancy.", "band_gap_eV": {"HSE06": 1.09, "DD-r²SCAN": 1.1, "HISS": 1.35, "r²SCAN": 0.77}, "level_above_valence_band_eV": {"HSE06": 0.43, "DD-r²SCAN": 0.35, "HISS": 0.65, "r²SCAN": 0.15}, "distance_between_the_minima_u½Å": {"HSE06": 0.61, "DD-r²SCAN": 0.62, "HISS": 0.6, "r²SCAN": 0.6}, "longest_move_of_an_atom_Å": {"HSE06": 0.02, "DD-r²SCAN": 0.02, "HISS": 0.02, "r²SCAN": 0.02}, "states": [{"charge": 2, "net_spin_μB": 0, "structure_in_HSE06": "One Se lies on a 4-fold site of Si, with 4 Ge at 2.58 Å.", "relaxation_energy_eV": {"HSE06": 0.03, "DD-r²SCAN": 0.03, "HISS": 0.03, "r²SCAN": 0.03}, "phonon_energy_meV": {"HSE06": 26, "DD-r²SCAN": 27, "HISS": 28, "r²SCAN": 26}, "Huang_Rhys_factor": {"HSE06": 1.2, "DD-r²SCAN": 1.2, "HISS": 1.2, "r²SCAN": 1.1}}, {"charge": 1, "net_spin_μB": 1, "structure_in_HSE06": "One Se lies on a 4-fold site of Si, with 4 Ge at 2.60 Å.", "relaxation_energy_eV": {"HSE06": 0.03, "DD-r²SCAN": 0.03, "HISS": 0.03, "r²SCAN": 0.03}, "phonon_energy_meV": {"HSE06": 27, "DD-r²SCAN": 27, "HISS": 28, "r²SCAN": 27}, "Huang_Rhys_factor": {"HSE06": 1.2, "DD-r²SCAN": 1.2, "HISS": 1.2, "r²SCAN": 1.1}}], "electron_capture": {"reaction": "Se_Si(+2) + e⁻ → Se_Si(+1)", "centre": "attractive", "energy_released_eV": {"HSE06": 0.66, "DD-r²SCAN": 0.75, "HISS": 0.7, "r²SCAN": 0.63}, "barrier_rests_on_an_extended_curve_in": "HSE06, DD-r²SCAN, HISS and r²SCAN", "barrier_on_the_curves_eV": {"HSE06": "over 2.5", "DD-r²SCAN": "over 2.5", "HISS": "over 2.5", "r²SCAN": "over 2.5"}, "Marcus's_barrier_eV": {"HSE06": "over 2.5", "DD-r²SCAN": "over 2.5", "HISS": "over 2.5", "r²SCAN": "over 2.5"}, "emitted_light_eV": {"HSE06": 0.63, "DD-r²SCAN": 0.72, "HISS": 0.67, "r²SCAN": 0.6}, "its_width_at_0_K_eV": {"HSE06": 0.07, "DD-r²SCAN": 0.07, "HISS": 0.07, "r²SCAN": 0.07}, "absorbed_light_that_frees_the_carrier_eV": {"HSE06": 0.7, "DD-r²SCAN": 0.78, "HISS": 0.73, "r²SCAN": 0.66}, "doubts_on_the_cross_section": "In HSE06 the capture releases over three times its relaxation energy, where one vibration gives far too little, and other routes usually take over. An attractive centre often captures much faster through its hydrogen-like states.", "direct_multiphonon_cross_section_at_300_K_cm²": {"HSE06": "under 1e-24", "DD-r²SCAN": "under 1e-24", "HISS": "under 1e-24", "r²SCAN": "under 1e-24"}, "in_HSE06": {"coupling_eV_per_u½Å": 0.019, "coupling_taken_at": "Se_Si(+1)", "Sommerfeld_factor_at_300_K": 13.0}}, "hole_capture": {"reaction": "Se_Si(+1) + h⁺ → Se_Si(+2)", "centre": "repulsive", "energy_released_eV": {"HSE06": 0.43, "DD-r²SCAN": 0.35, "HISS": 0.65, "r²SCAN": 0.15}, "barrier_on_the_curves_eV": {"HSE06": 1.35, "DD-r²SCAN": 0.82, "HISS": "over 2.5", "r²SCAN": 0.12}, "Marcus's_barrier_eV": {"HSE06": 1.26, "DD-r²SCAN": 0.76, "HISS": "over 2.5", "r²SCAN": 0.11}, "emitted_light_eV": {"HSE06": 0.4, "DD-r²SCAN": 0.31, "HISS": 0.62, "r²SCAN": 0.12}, "its_width_at_0_K_eV": {"HSE06": 0.07, "DD-r²SCAN": 0.07, "HISS": 0.07, "r²SCAN": 0.07}, "absorbed_light_that_frees_the_carrier_eV": {"HSE06": 0.46, "DD-r²SCAN": 0.38, "HISS": 0.68, "r²SCAN": 0.18}, "doubts_on_the_cross_section": "In HSE06 the capture releases over three times its relaxation energy, where one vibration gives far too little, and other routes usually take over. The coupling along the line is very weak, as it is where symmetry forbids it, so other vibrations, or a band just past the edge, may carry the capture.", "direct_multiphonon_cross_section_at_300_K_cm²": {"HSE06": "under 1e-24", "DD-r²SCAN": "under 1e-24", "HISS": "under 1e-24", "r²SCAN": 1.9e-23}, "in_HSE06": {"coupling_eV_per_u½Å": 0.0, "coupling_taken_at": "Se_Si(+2)", "Sommerfeld_factor_at_300_K": 0.082}}, "agreement_between_methods": {"the_level_lies": {"in the gap's lower half": "HSE06, DD-r²SCAN, HISS and r²SCAN"}, "the_lower_barrier_on_the_curves_is": {"the hole's": "HSE06, DD-r²SCAN and r²SCAN", "neither, within 0.05 eV or both too high": "HISS"}, "the_electron's_capture_is": {"inverted": "HSE06, DD-r²SCAN, HISS and r²SCAN"}, "the_hole's_capture_is": {"inverted": "HSE06, DD-r²SCAN, HISS and r²SCAN"}, "range_of_λ_among_the_hybrids_as_percent_of_its_mean": 7}, "atoms_in_HSE06": {"orbital_that_takes_the_carrier": "By Löwdin's projections at x = 0.5 and one k-point, which can make like atoms differ, it has 14% on Ge4 (mostly p), 14% on Ge2 (mostly p), 14% on Ge1 (mostly p), 11% on Ge3 (mostly p) and 10% on Se1 (mostly s), and 8% on the half of the atoms that is furthest from the defect.", "bonds_and_near_distances_that_change_most_Å_from_+2_to_+1": ["Ge1–Se1 2.581 → 2.598", "Ge2–Se1 2.582 → 2.598", "Ge3–Se1 2.582 → 2.598", "Si2–Ge2 2.401 → 2.386", "Si3–Ge2 2.401 → 2.386", "Ge3–Si1 2.401 → 2.386"], "columns": "atom | place at x = 0, in Å from the defect's middle | move to x = 1, in Å | moments at x = 0 and 1, in μB", "nearest_atoms": ["Se1 | 0.00 0.00 0.00 | 0.00 0.00 0.00 | 0.00 0.05", "Ge1 | 1.49 -1.49 1.49 | 0.01 -0.01 0.01 | 0.00 0.11", "Ge2 | -1.49 -1.49 -1.49 | -0.01 -0.01 -0.01 | 0.00 0.11", "Ge3 | -1.49 1.49 1.49 | -0.01 0.01 0.01 | 0.00 0.11", "Ge4 | 1.49 1.49 -1.49 | 0.01 0.01 -0.01 | 0.00 0.11", "Si1 | -2.80 2.80 -0.04 | 0.00 0.00 0.01 | 0.00 0.01", "Si2 | -2.80 0.04 -2.80 | 0.00 -0.01 0.00 | 0.00 0.01", "Si3 | 0.04 -2.80 -2.80 | -0.01 0.00 0.00 | 0.00 0.01"]}, "curves_in_HSE06": {"columns": "x | Q in u½Å | the cell's energy in eV above its own minimum, of Se_Si(+2) | of Se_Si(+1). Brackets mark a point that the curve leaves out, as one charge's electrons are changing their state there or before it, and a dash one that wasn't obtained.", "points": ["-9.39 | -5.69 | 2.595 | (3.106)", "-6.84 | -4.15 | 1.395 | 1.824", "-4.44 | -2.69 | 0.596 | 0.896", "-2.12 | -1.29 | 0.138 | 0.300", "0.00 | 0.00 | 0.000 | 0.031", "0.50 | 0.30 | 0.008 | 0.008", "1.00 | 0.61 | 0.031 | 0.000", "3.12 | 1.89 | 0.304 | 0.142", "5.34 | 3.24 | 0.904 | 0.605", "7.56 | 4.59 | 1.839 | 1.406", "9.87 | 5.99 | 3.178 | 2.607"]}, "host_crystal": {"primitive_cell_Å": ["2.7734 -2.7734 0.0000", "-2.7734 0.0000 -2.7734", "2.7734 2.7734 0.0000"], "supercell_matrix": [[3, 6, 3], [3, 0, 3], [3, 0, -3]], "nearest_image_Å": 16.6, "means_over_directions_in_HSE06": {"optical_permittivity": 12.37, "static_permittivity": 12.4}, "masses_of_one_band_and_valley_in_HSE06": {"electron": {"density_of_states": 0.33, "harmonic_mean": 0.26}, "hole": {"density_of_states": 0.46, "harmonic_mean": 0.16}}}, "run_times": ["HSE06 relaxation and search for lower electronic states in our DFT code, 3 runs (216 atoms): 29 to 52 s each on one H200.", "HSE06 in our DFT code: both charges' relaxations, the points of both curves, and the searches for lower electronic states (216 atoms): 312 s on one H200.", "HSE06 relaxation of the perfect supercell, and band edges in the primitive cell, in our DFT code (216 atoms): 20 s on one H200.", "HSE06 electron–phonon couplings with the band edges in our DFT code (216 atoms): 301 s on one H200.", "DD-r²SCAN in our DFT code: both charges' relaxations, the points of both curves, and the searches for lower electronic states (216 atoms): 589 s on one H200.", "DD-r²SCAN relaxation of the perfect supercell, and band edges in the primitive cell, in our DFT code (216 atoms): 24 s on one H200.", "HISS in our DFT code: both charges' relaxations, the points of both curves, and the searches for lower electronic states (216 atoms): 307 s on one H200.", "HISS relaxation of the perfect supercell, and band edges in the primitive cell, in our DFT code (216 atoms): 24 s on one H200.", "r²SCAN in our DFT code: both charges' relaxations, the points of both curves, and the searches for lower electronic states (216 atoms): 3,782 s on 32 vCPUs (Intel Xeon).", "r²SCAN relaxation of the perfect supercell, and band edges in the primitive cell, in our DFT code (216 atoms): 116 s on 32 vCPUs (Intel Xeon)."]}